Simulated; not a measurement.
{"formula": "SrCa2WN4", "space_group": "Pmn2_1", "property": "phonon spectrum", "method": {"name": "harmonic phonons by finite displacements in r²SCAN", "program": "The DFT code for the forces and phonopy 4.13 for the interpolation, with our own scripts for the force constants and sums", "known_error": "In our tests of r²SCAN on insulators without moments, the highest optical frequency at Γ, without any longitudinal shift, was typically 1.3% from the measured one (91 crystals) and the entropy at 298 K 1.2% (62), with nine in ten within about 6 and 4%, but one soft polar mode was 30% too low."}, "notes": ["The force constants are from frozen waves at 8 distinct wavevectors, on a superlattice that is at least 11 Å across.", "The LO–TO splitting is from Born charges and ε∞ found by perturbation theory with r²SCAN.", "The optical frequencies at Γ are without the shift of the longitudinal modes.", "The sums over the modes are given whether or not the crystal survives to each temperature, and leave out anharmonicity and thermal expansion.", "An instability between the calculated wavevectors could be missed, as could a weak one to a uniform strain.", "The Debye temperature is that of a Debye spectrum with the same mean frequency, and can lie far from the usual one, which rests on the sound waves.", "The dispersion's lines are in the reciprocal axes of the conventional cell, and run from Γ up to the wave that doubles the primitive cell. A point with * is interpolated, which is least sure for the lowest branches, and can make a real mode imaginary. At ζ = 0 the longitudinal modes have their shift for that direction.", "Wavevectors q are in the reciprocal axes of the conventional cell.", "The values leave out spin–orbit coupling.", "The remaining notes are on the crystal's structure and ground state.", "The gap in r²SCAN is typically 20 to 30% too narrow, by our tests."], "caution": "Some of these results are doubtful; see the notes after them.", "structure": {"cell": {"a": 7.8, "b": 6.479, "c": 5.544}, "sites": [["Sr", "2a", 0, 0.1552, 0], ["Ca", "4b", 0.245, 0.3265, 0.4922], ["W", "2a", 0, 0.8149, 0.4651], ["N", "2a", 0, 0.1023, 0.5287], ["N", "2a", 0, 0.7974, 0.1324], ["N", "4b", 0.2031, 0.6826, 0.5658]], "relaxed_in": "r²SCAN", "starting_structure": "a calculated one from the Alexandria database"}, "values": {"has_imaginary_modes": null, "highest_frequency_cm-1": 902, "optical_frequencies_at_gamma_cm-1": [78, 107, 112, 120, 121, 126, 140, 151, 154, 169, 188, 191, 204, 206, 221, 227, 239, 239, 250, 267, 282, 294, 300, 310, 316, 344, 371, 379, 407, 415, 427, 435, 445, 454, 467, 519, 522, 676, 682, 715, 718, 741, 752, 891, 893], "highest_longitudinal_frequency_at_gamma_cm-1": 894, "frequencies_at_zone_boundary_cm-1": {"q = (0, 1/2, 0)": [17, 44, 65, 75, 80, 99, 103, 111, 138, 142, 166, 167, 169, 172, 197, 198, 213, 213, 213, 225, 236, 237, 273, 294, 298, 299, 310, 318, 344, 347, 392, 394, 426, 432, 438, 455, 460, 500, 521, 524, 682, 690, 730, 738, 738, 799, 892, 895], "q = (0, 0, 1/2)": [50, 50, 77, 77, 93, 93, 97, 97, 109, 109, 152, 152, 162, 162, 175, 175, 193, 193, 221, 221, 265, 265, 279, 279, 311, 311, 316, 316, 368, 368, 414, 414, 432, 432, 433, 433, 476, 476, 531, 531, 687, 687, 706, 706, 774, 774, 899, 899], "q = (1/2, 1/2, 0)": [56, 56, 85, 85, 92, 92, 116, 116, 138, 138, 168, 168, 174, 174, 194, 194, 220, 220, 227, 227, 240, 240, 257, 257, 295, 295, 333, 333, 349, 349, 386, 386, 418, 418, 454, 454, 476, 476, 521, 521, 682, 682, 731, 731, 779, 779, 893, 893], "q = (1/2, 0, 0)": [58, 58, 69, 69, 103, 103, 127, 127, 143, 143, 152, 152, 183, 183, 206, 206, 223, 223, 225, 225, 248, 248, 257, 257, 299, 299, 323, 323, 359, 359, 394, 394, 424, 424, 435, 435, 459, 459, 528, 528, 688, 688, 730, 730, 785, 785, 892, 892], "q = (0, 1/2, 1/2)": [62, 62, 80, 80, 100, 100, 101, 101, 118, 118, 130, 130, 148, 148, 177, 177, 178, 178, 226, 226, 250, 250, 281, 281, 311, 311, 329, 329, 349, 349, 394, 394, 441, 441, 446, 446, 483, 483, 533, 533, 704, 704, 707, 707, 766, 766, 901, 901], "q = (1/2, 0, 1/2)": [68, 68, 81, 81, 91, 91, 96, 96, 122, 122, 140, 140, 152, 152, 188, 188, 225, 225, 232, 232, 248, 248, 263, 263, 293, 293, 347, 347, 361, 361, 401, 401, 422, 422, 441, 441, 470, 470, 540, 540, 683, 683, 717, 717, 770, 770, 900, 900], "q = (1/2, 1/2, 1/2)": [73, 73, 85, 85, 98, 98, 115, 115, 125, 125, 128, 128, 154, 154, 160, 160, 203, 203, 231, 231, 248, 248, 264, 264, 309, 309, 341, 341, 352, 352, 391, 391, 423, 423, 460, 460, 472, 472, 529, 529, 710, 710, 729, 729, 749, 749, 901, 901]}, "dispersion_cm-1": {"(ζ, 0, 0)": {"ζ = 0": [0, 0, 0, 78, 107, 112, 120, 121, 126, 143, 151, 154, 169, 188, 193, 204, 221, 223, 232, 239, 239, 250, 267, 282, 294, 300, 310, 317, 344, 374, 379, 407, 415, 433, 435, 445, 454, 467, 522, 530, 676, 715, 718, 741, 752, 803, 891, 893], "ζ = 1/4*": [27, 35, 56, 92, 94, 103, 120, 123, 143, 148, 148, 156, 164, 194, 199, 199, 221, 223, 232, 233, 244, 249, 257, 273, 297, 305, 310, 322, 349, 365, 389, 403, 416, 433, 433, 440, 455, 464, 524, 530, 679, 703, 721, 740, 764, 798, 891, 893], "ζ = 1/2": [58, 58, 69, 69, 103, 103, 127, 127, 143, 143, 152, 152, 183, 183, 206, 206, 223, 223, 225, 225, 248, 248, 257, 257, 299, 299, 323, 323, 359, 359, 394, 394, 424, 424, 435, 435, 459, 459, 528, 528, 688, 688, 730, 730, 785, 785, 892, 892]}, "(0, ζ, 0)": {"ζ = 0": [0, 0, 0, 78, 107, 112, 121, 122, 126, 140, 151, 154, 174, 188, 191, 204, 206, 226, 227, 239, 250, 252, 267, 287, 294, 300, 310, 316, 344, 371, 379, 408, 415, 427, 435, 453, 467, 486, 519, 522, 676, 682, 718, 741, 752, 806, 891, 894], "ζ = 1/4*": [30, 38, 59, 63, 96, 108, 111, 113, 133, 138, 154, 157, 168, 183, 201, 202, 205, 223, 225, 227, 239, 251, 270, 289, 296, 300, 310, 317, 342, 359, 382, 404, 419, 432, 445, 447, 460, 495, 520, 523, 682, 683, 721, 739, 747, 803, 891, 894], "ζ = 1/2": [17, 44, 65, 75, 80, 99, 103, 111, 138, 142, 166, 167, 169, 172, 197, 198, 213, 213, 213, 225, 236, 237, 273, 294, 298, 299, 310, 318, 344, 347, 392, 394, 426, 432, 438, 455, 460, 500, 521, 524, 682, 690, 730, 738, 738, 799, 892, 895]}, "(0, 0, ζ)": {"ζ = 0": [0, 0, 0, 78, 107, 112, 120, 121, 126, 140, 154, 165, 169, 188, 191, 206, 221, 221, 227, 239, 239, 254, 276, 282, 294, 300, 313, 316, 344, 371, 407, 409, 420, 427, 435, 445, 454, 467, 519, 522, 676, 682, 715, 741, 752, 810, 893, 893], "ζ = 1/4*": [44, 48, 67, 67, 99, 102, 105, 105, 116, 130, 148, 149, 167, 176, 190, 194, 202, 212, 213, 236, 249, 265, 278, 279, 303, 306, 313, 320, 353, 372, 410, 411, 427, 428, 434, 439, 466, 472, 525, 527, 677, 688, 705, 730, 756, 798, 896, 897], "ζ = 1/2": [50, 50, 77, 77, 93, 93, 97, 97, 109, 109, 152, 152, 162, 162, 175, 175, 193, 193, 221, 221, 265, 265, 279, 279, 311, 311, 316, 316, 368, 368, 414, 414, 432, 432, 433, 433, 476, 476, 531, 531, 687, 687, 706, 706, 774, 774, 899, 899]}}, "density_of_states": {"bin_width_cm-1": 50, "percent_of_modes": [2, 10, 11, 11, 10, 8, 8, 6, 8, 6, 4, 0, 0, 4, 5, 4, 0, 4, 1]}, "mean_frequency_cm-1": 344, "mean_frequency_by_element_cm-1": {"Sr": 138, "Ca": 225, "W": 192, "N": 492}, "debye_temperature_of_the_mean_frequency_K": 660, "widest_gap_cm-1": 136, "branch_groups": [{"branches": 38, "range_cm-1": [0, 500], "kinetic_energy_percent": {"N": 39, "Ca": 31, "Sr": 16, "W": 14}}, {"branches": 2, "range_cm-1": [519, 540], "kinetic_energy_percent": {"N": 92}}, {"branches": 6, "range_cm-1": [676, 810], "kinetic_energy_percent": {"N": 91}}, {"branches": 2, "range_cm-1": [891, 902], "kinetic_energy_percent": {"N": 99}}], "zero_point_energy_meV_per_atom": 63.9, "vibrational_free_energy_meV_per_atom": {"50 K": 64, "100 K": 61, "200 K": 50, "298 K": 31, "600 K": -63, "1000 K": -244}, "vibrational_entropy_J_per_K_mol_atoms": {"50 K": 2.0, "100 K": 6.4, "200 K": 15.0, "298 K": 22.1, "600 K": 37.1, "1000 K": 49.2}, "isochoric_heat_capacity_J_per_K_mol_atoms": {"50 K": 3.9, "100 K": 9.1, "200 K": 15.9, "298 K": 19.3, "600 K": 23.1, "1000 K": 24.2}, "isochoric_specific_heat_at_298_K_J_per_g_K": 0.38, "mean_on_site_force_constant_N_per_m": {"Sr": 123, "Ca": 140, "W": 765, "N": 240}, "rms_displacement_along_one_axis_at_298_K_Å": null, "rms_displacement_along_one_axis_at_0_K_Å": null, "rms_displacement_by_axis_at_298_K_Å": null}, "ground_state": {"method": "r²SCAN", "program": "dft", "energy_above_hull_meV_per_atom": 18, "magnetic_order": "none"}, "notes_on_the_results": {"notes": ["The zone's boundary is listed only where a wave doubles the cell. The softest mode there has 46% of its kinetic energy on Sr, 31% on Ca and 22% on N.", "A mode at Γ or on the zone's boundary is too soft, beside the calculation's noise, to be sure of its frequency or that it's real, so the displacements are unsettled and may be far off, and the sums at 50 to 200 K are less sure than the rest.", "The remaining notes are on the crystal's structure and ground state.", "The crystal lies 18 meV per atom above another structure of this formula, a measured one (COD 7222546) in space group Pbca."]}, "run_times": {"this_property": ["r²SCAN single point, 29 runs (16 atoms, 64 k-points): 25 to 32 s each on 4 vCPUs (AMD EPYC), summing to 14 min.", "r²SCAN single point, 90 runs (32 atoms, 32 k-points): 15 to 24 s each on 16 vCPUs (AMD EPYC), summing to 29 min.", "r²SCAN DFPT permittivity and Born charges with their ground state (16 atoms, 36 k-points, further k-points of its own for the field's response): 13 s on 16 vCPUs (AMD EPYC).", "phonopy, phonon spectrum and thermal properties from given force constants (16 atoms): 5 s on 4 vCPUs (Intel Xeon).", "phonopy, phonon density of states from given force constants (16 atoms): 2 s on 4 vCPUs (Intel Xeon).", "phonopy, phonon dispersion from given force constants (16 atoms): 2 s on 4 vCPUs (Intel Xeon).", "Together these used 8.6 vCPU-hours."]}}